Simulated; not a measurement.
{"formula": "NdCo2B2", "space_group": "I4/mmm", "property": "electric field gradients and quadrupole couplings", "method": {"name": "r²SCAN", "program": "our DFT code", "known_error": "In our tests on 74 crystals, 83 quadrupole couplings of various elements lay typically 10% from the measured ones, and within 25% four times in five, though small ones can be far off."}, "notes": ["The gradients are for atoms at rest. Vzz is the tensor's principal value of largest size. A coupling is the size of eQVzz/h, for the isotope's tabulated quadrupole moment Q (Stone, IAEA, INDC(NDS)-0833, 2021).", "In our tests on five metals of lanthanides with 4f in the core, each relaxed in both codes, our DFT code's and VASP's gradients at atoms other than the lanthanide and Pt differed by up to a quarter, and small ones and their asymmetries by more.", "Any hyperfine field from the 4f moments of Nd is left out.", "The remaining notes are on the crystal's structure and ground state.", "Nd is calculated as trivalent, with its 4f electrons held in the core, so their moment and levels are left out. Its PAW file is pslibrary's, regenerated with an added f projector that was set by agreement with VASP."], "caution": "Some of these results are doubtful; see the notes after them.", "values": {"sites": {"Nd": {"Vzz_1e21_V_per_m2": null}, "Co": {"Vzz_1e21_V_per_m2": 1.63, "asymmetry": 0.0, "isotope": "59Co", "quadrupole_coupling_size_MHz": 16.5, "highest_NQR_line_MHz": 3.54}, "B": {"Vzz_1e21_V_per_m2": 0.94, "asymmetry": 0.0, "Vzz_axis": "along c", "isotope": "11B", "quadrupole_coupling_size_MHz": 0.922, "highest_NQR_line_MHz": 0.461}}}, "structure": {"cell": {"a": 3.564, "c": 9.954}, "sites": [["Nd", "2a", 0, 0, 0], ["Co", "4d", 0, 0.5, 0.25], ["B", "4e", 0, 0, 0.3352]], "relaxed_in": "r²SCAN", "starting_structure": "a calculated one from the Materials Project"}, "ground_state": {"method": "r²SCAN", "program": "our DFT code", "energy_above_hull_meV_per_atom": 0, "magnetic_order_without_4f_moments": "none"}, "notes_on_the_results": {"notes": ["In 10²¹ V/m², Vzz comes out as −21.2 (asymmetry 0.00) at Nd. That isn't given as a value, since the 4f electrons are frozen as a round shell, which leaves out their own gradient.", "By Löwdin's projections, B's p orbital along the axis of Vzz holds 0.84 electrons, and the two across it 0.92 each on average. These counts move charge from anions to cations, so they compare only between sites with like neighbours, and to about 0.03 electron. In our tests an imbalance of under 0.2 electron followed the gradient poorly.", "At Co, a coarser mesh of k-points may change the gradient by up to a quarter, or by 0.04 × 10²¹ V/m² where it is small.", "The remaining notes are on the crystal's structure and ground state.", "Learned potentials relaxed some other structures of this formula and put them higher, and DFT didn't calculate them, so one may still be lower."]}, "run_times": {"this_property": ["Our DFT code, r²SCAN single point with electric field gradients, 2 runs (5 atoms): 16 s (3,087 k-points) and 28 s (6,561 k-points) on 4 vCPUs (AMD EPYC).", "Our DFT code, r²SCAN single point (5 atoms, 1,600 k-points): 11 s on 4 vCPUs (AMD EPYC).", "Together these used 3.7 vCPU-minutes."]}}